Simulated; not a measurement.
{"formula": "Sr2CaBr6", "space_group": "P4_2/mnm", "property": "electric field gradients and quadrupole couplings", "method": {"name": "r²SCAN+rVV10", "program": "dft", "known_error": "In our tests on 74 crystals, 83 quadrupole couplings of various elements lay typically 10% from the measured ones, and within 25% four times in five, though small ones can be far off."}, "notes": ["The gradients are for atoms at rest. Vzz is the tensor's principal value of largest size. A coupling is the size of eQVzz/h, for the isotope's tabulated quadrupole moment Q (Stone, IAEA, INDC(NDS)-0833, 2021). A site's number counts its element's sites in the structure's order.", "The remaining notes are on the crystal's structure and ground state.", "The gap of a halide in r²SCAN+rVV10 is typically 25 to 35% too narrow, by our tests."], "values": {"sites": {"Sr": {"Vzz_1e21_V_per_m2": 1.64, "asymmetry": 0.68, "isotope": "87Sr", "quadrupole_coupling_size_MHz": 12.1, "highest_NQR_line_MHz": 1.94}, "Ca": {"Vzz_1e21_V_per_m2": -0.57, "asymmetry": 0.47, "isotope": "43Ca", "quadrupole_coupling_size_MHz": 0.564, "highest_NQR_line_MHz": 0.118}, "Br1": {"Vzz_1e21_V_per_m2": -9.67, "asymmetry": 0.7, "Vzz_axis": "at right angles to c", "isotope": "79Br", "quadrupole_coupling_size_MHz": 72.2, "highest_NQR_line_MHz": 38.9}, "Br2": {"Vzz_1e21_V_per_m2": -8.55, "asymmetry": 0.41, "Vzz_axis": "at right angles to c", "isotope": "79Br", "quadrupole_coupling_size_MHz": 63.8, "highest_NQR_line_MHz": 32.8}}}, "structure": {"cell": {"a": 6.959, "c": 13.6}, "sites": [["Sr", "4e", 0, 0, 0.3334], ["Ca", "2a", 0, 0, 0], ["Br", "4f", 0.2943, 0.2943, 0], ["Br", "8j", 0.3064, 0.3064, 0.3404]], "relaxed_in": "r²SCAN+rVV10", "starting_structure": "a calculated one from the Alexandria database"}, "ground_state": {"method": "r²SCAN+rVV10", "program": "dft", "energy_above_hull_meV_per_atom": 46, "magnetic_order": "none"}, "notes_on_the_results": {"notes": ["By Löwdin's projections, Br1's p orbital along the axis of Vzz holds 1.88 electrons, and the two across it 1.80 each on average; Br2's p orbital along the axis of Vzz holds 1.88 electrons, and the two across it 1.80 each on average. These counts move charge from anions to cations, so they compare only between sites with like neighbours, and to about 0.03 electron. In our tests an imbalance of under 0.2 electron followed the gradient poorly."]}, "run_times": {"this_property": ["r²SCAN+rVV10 single point with electric field gradients (18 atoms, 64 k-points): 25 s on 4 vCPUs (Intel Xeon).", "r²SCAN+rVV10 single point (18 atoms, 64 k-points): 32 s on 4 vCPUs (Intel Xeon).", "Together these used 3.8 vCPU-minutes."]}}